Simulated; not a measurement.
{"title": "On GaF₃(01-12) at its sixfold site, one Ga atom takes 1 NMe₂ in exchange for the surface's halide", "sort": "ligand exchange", "process": "A model of a step in thermal atomic layer etching. Materials and reagents are varied systematically, so this pair needn't be a known or workable etch.", "surface": "GaF₃(01-12) at its sixfold site. The reacting atom is one of the top Ga atoms, chosen for its bonds to F. It starts with 6 F as neighbours, of which 1 F is terminal.", "notation": "Each energy is that of its equation's right side less the left, so it's negative where energy is released. What isn't in square brackets is a gas. NMe₂ is dimethylamide.", "series": [{"series": "On fluorides and fluorinated surfaces, a metal atom takes 1 NMe₂ in exchange for the surface's halide", "what_changes": "the surface", "here": "GaF₃(01-12) at its sixfold site"}, {"series": "On surfaces of GaF₃, a metal atom takes 1 NMe₂ in exchange for the surface's halide", "what_changes": "the face or the site", "here": "GaF₃(01-12) at its sixfold site"}, {"series": "On GaF₃(01-12) at its sixfold site, one Ga atom takes 1 of an anionic ligand in exchange for the surface's halide", "what_changes": "the ligand", "here": "NMe₂"}, {"series": "On GaF₃(01-12) at its sixfold site, one Ga atom takes one NMe₂ after another", "what_changes": "their number", "here": 1}], "method": {"slab": "The slab was cut from the crystal, at r²SCAN+rVV10's lattice, as a stoichiometric and nonpolar one whose ending the learned potential PET-MAD chose. Both its sides were relaxed in r²SCAN+rVV10 before its lowest atoms were held. For this record DFT relaxed all but the 56 held atoms of the slab's 192 (Ga₄₈F₁₄₄), in a periodic cell of 14.21 by 14.21 Å at 86° (2.01 nm²) that is 30 Å high.", "dft": "Plane-wave PAW DFT in our DFT code, with a cutoff of 570 eV (around which the plane waves fade out), the Γ point alone, Gaussian smearing of 0.02 eV and a dipole correction. Each gas is one molecule in a box, at the same cutoff. Structures were converged on r²SCAN+rVV10's own forces, to 0.03 eV/Å unless a doubt says otherwise, by our optimiser, in which a learned potential only chooses the next point. Each energy is then a single point with a search for lower electronic states, magnetic ones included. The values in HSE06-D3(BJ), rev-vdW-DF2, RPBE and ωB97M-V are such single points on r²SCAN+rVV10's structures, and not those methods' own minima or saddles. RPBE has no dispersion term, so can put a state that dispersion binds, as it does a large adsorbed molecule, far too high.", "search": "Each changed surface was searched with the potential PET-MAD-S 1.6, learned from r²SCAN without spin, with D3(BJ) added, in 144 to 816 relaxations from random starts, short hot dynamics, ligands placed anew and hops of anions. Only forms in which every ligand is whole and bonded to the reacting atom, and no other metal atom has moved by over 1.6 Å, were counted. Those counts include a deeper search, from new starts and with more moves of anions, for the surface without its Ga atom and 3 F. The vacancy was also searched without the limit on moves. Molecules' shapes and spins were searched with the learned potential OrbMol-v2. DFT relaxed the lowest one or few of each, and its own lowest is given. A lower form may exist.", "crystal": "The bulk crystal is GaF₃ in the space group R-3c, relaxed in r²SCAN+rVV10, with a 5×5×5 mesh of k-points."}, "known_errors": ["This sort missed our check against the temperatures at which chlorosilanes and TiCl₄ begin to etch fluoride powders, which tests only an order. Over 17 cases, the energy of an atom's whole removal from one flat face in r²SCAN+rVV10 put 28 of 38 like pairs (74%) in the measured order, where the mark was 75% and chance gives 50%. Those cases rest on seven slabs, and no other ligand or sort of surface was tested.", "A search with twice the effort and another seed led DFT to a form of one of the changed surfaces over 0.1 eV lower in 11 of 46 repeated cases (by up to 1.33 eV). Those repeats were made without any deeper search. On halides, slabs with 1.5 to 2.1 times the atoms changed 12 cases' energies by 0.076 eV on average (2.1% of their mean size), and by at most 0.22. VASP, on the same structures and where it found the same total moments, changed 26 cases' energies by 0.035 eV on average (1.3% of their mean size), and by at most 0.18. A finer k-mesh changed 24 cases' energies by 0.007 eV on average (0.2% of their mean size), and by at most 0.08.", "With two or more ligands on the atom, one search alone can miss a far lower form. ", "Molecules and crystals passed our check of the changes between like cases, against measured or tabulated enthalpies, which include the vibrations that these energies lack. r²SCAN+rVV10's mean errors, with their shares of the enthalpies' mean size, were 0.17 eV (5%) for 19 sublimations of halides, 0.10 eV (9%) for 13 gaseous dimers and adducts, 0.31 eV (33%) for 9 gas reactions that each exchange two to four F for Cl (half of it from InF₃ alone) and 0.33 eV (35%) for 4 reactions that form gaseous acetylacetonates. In the first two groups its values mostly lie above the enthalpies. On r²SCAN+rVV10's structures the four shares were 4, 8, 50 and 52% in HSE06-D3(BJ); 11, 10, 39 and 46% in rev-vdW-DF2; 43, 42, 41 and 53% in RPBE; 4, 5, 35 and 24% in ωB97M-V.", "Energies are electronic ones, extrapolated to no smearing, with no zero-point, thermal or entropy terms and no spin–orbit coupling. They hold for this slab and coverage, and the slab's size wasn't varied for this case.", "These are differences between minima. No barrier was calculated, nor any decomposition of the ligands, and each gas is the one written molecule, though some would condense or form larger ones."], "values": [{"quantity": "energy to take up the last ligand from its acid", "definition": "[the starting surface] + HNMe₂ → [the surface with 1 NMe₂ on its Ga atom and 1 F fewer] + HF", "eV": {"r²SCAN+rVV10": 0.2, "HSE06-D3(BJ)": 0.25, "rev-vdW-DF2": 0.15, "RPBE": 0.93, "ωB97M-V": 0.15}, "agreement": "The 4 methods with dispersion agree on the sign, and span 0.10 eV, or 50% of r²SCAN+rVV10's value. RPBE, without dispersion, has the same sign as r²SCAN+rVV10."}, {"quantity": "energy for the atom to leave with its ligands", "definition": "[the surface with 1 NMe₂ on its Ga atom and 1 F fewer] → [the surface without its Ga atom and 3 F] + GaF₂(NMe₂)", "eV": {"r²SCAN+rVV10": 4.7, "HSE06-D3(BJ)": 4.05, "rev-vdW-DF2": 3.66, "RPBE": 1.45, "ωB97M-V": 4.45}, "agreement": "The 4 methods with dispersion agree on the sign, and span 1.04 eV, or 22% of r²SCAN+rVV10's value. RPBE, without dispersion, has the same sign as r²SCAN+rVV10."}, {"quantity": "energy for the atom to leave as its plain halide", "definition": "[the starting surface] → [the surface without its Ga atom and 3 F] + GaF₃", "eV": {"r²SCAN+rVV10": 4.67, "HSE06-D3(BJ)": 4.11, "rev-vdW-DF2": 3.62, "RPBE": 2.06, "ωB97M-V": 4.39}, "agreement": "The 4 methods with dispersion agree on the sign, and span 1.05 eV, or 22% of r²SCAN+rVV10's value. RPBE, without dispersion, has the same sign as r²SCAN+rVV10."}, {"quantity": "energy of the whole removal from this site", "definition": "[the starting surface] + HNMe₂ → [the surface without its Ga atom and 3 F] + GaF₂(NMe₂) + HF", "eV": {"r²SCAN+rVV10": 4.9, "HSE06-D3(BJ)": 4.3, "rev-vdW-DF2": 3.81, "RPBE": 2.38, "ωB97M-V": 4.6}, "agreement": "The 4 methods with dispersion agree on the sign, and span 1.09 eV, or 22% of r²SCAN+rVV10's value. RPBE, without dispersion, has the same sign as r²SCAN+rVV10."}, {"quantity": "energy of the vacancy's healing", "definition": "[the surface without its Ga atom and 3 F] → [the surface without its Ga atom and 3 F, with its other metal atoms free to change sites]", "eV": {"r²SCAN+rVV10": -0.97, "HSE06-D3(BJ)": -0.92, "rev-vdW-DF2": -0.96, "RPBE": -1.15, "ωB97M-V": -0.94}, "agreement": "The 4 methods with dispersion agree on the sign, and span 0.05 eV, or 5% of r²SCAN+rVV10's value. RPBE, without dispersion, has the same sign as r²SCAN+rVV10."}, {"quantity": "energy of the whole removal from the bulk crystal", "definition": "[one Ga atom's share of the bulk crystal] + HNMe₂ → GaF₂(NMe₂) + HF", "eV": {"r²SCAN+rVV10": 3.16, "HSE06-D3(BJ)": 2.72, "rev-vdW-DF2": 2.4, "RPBE": 1.46, "ωB97M-V": 2.96}, "agreement": "The 4 methods with dispersion agree on the sign, and span 0.76 eV, or 24% of r²SCAN+rVV10's value. RPBE, without dispersion, has the same sign as r²SCAN+rVV10."}, {"quantity": "dimerisation energy of the product", "definition": "2 GaF₂(NMe₂) → (GaF₂(NMe₂))₂", "eV": {"r²SCAN+rVV10": -2.74, "HSE06-D3(BJ)": -2.54, "rev-vdW-DF2": -2.4, "RPBE": -1.77, "ωB97M-V": -2.64}, "agreement": "The 4 methods with dispersion agree on the sign, and span 0.34 eV, or 12% of r²SCAN+rVV10's value. RPBE, without dispersion, has the same sign as r²SCAN+rVV10."}, {"quantity": "energy to take up the last ligand from another reagent", "definition": "[the starting surface] + Ga(NMe₂)₃ → [the surface with 1 NMe₂ on its Ga atom and 1 F fewer] + GaF(NMe₂)₂", "eV": {"r²SCAN+rVV10": -0.54, "HSE06-D3(BJ)": -0.44, "rev-vdW-DF2": -0.54, "RPBE": 0.02, "ωB97M-V": -0.55}, "agreement": "The 4 methods with dispersion agree on the sign, and span 0.11 eV, or 20% of r²SCAN+rVV10's value."}, {"quantity": "energy of the whole removal from this site by that reagent", "definition": "[the starting surface] + Ga(NMe₂)₃ → [the surface without its Ga atom and 3 F] + GaF₂(NMe₂) + GaF(NMe₂)₂", "eV": {"r²SCAN+rVV10": 4.17, "HSE06-D3(BJ)": 3.62, "rev-vdW-DF2": 3.12, "RPBE": 1.47, "ωB97M-V": 3.9}, "agreement": "The 4 methods with dispersion agree on the sign, and span 1.05 eV, or 25% of r²SCAN+rVV10's value. RPBE, without dispersion, has the same sign as r²SCAN+rVV10."}], "notes": ["In the search for the surface with 1 NMe₂ on its Ga atom and 1 F fewer, the learned potential met a form 0.18 eV below its own lowest, in which a ligand broke up or bonded to another atom than a metal's, and which DFT didn't calculate. That form was passed over, so the state may be metastable.", "The energies of leaving and removal are to the vacancy at the atom's own site. Adding the energy of healing gives them once its neighbours have moved."], "states": {"about": "All of these are r²SCAN+rVV10's, unless a key names another method. An atom's number is its place in the cell, and a bonded neighbour is any atom within about 1.3 times the sum of the covalent radii. A slab's gap and edges are those of the whole thin slab at its k-points, surface states and underside included, so they aren't the material's own. Where a molecule has no bound empty level, its LUMO is a state of its box. The dipole is the whole cell's, and is positive where its positive end is on top. Numbers differ from state to state. Positions are those of the reacting atom, its ligands and their bonded neighbours, or of the atoms around a vacancy, with the vacuum along +z.", "each": [{"state": "the starting surface", "formula": "Ga₄₈F₁₄₄", "bonded_neighbours_Å": {"Ga46": "F182 1.74, F141 1.92, F149 1.94, F171 1.94, F168 1.96, F128 1.96"}, "bonds_that_tie_it_to_the_surface_Å": {"Ga46": [1.92, 1.94, 1.94, 1.96, 1.96]}, "bader_charges_e": {"Ga46": 2.22}, "gap_eV": {"r²SCAN+rVV10": 4.49, "HSE06-D3(BJ)": 6.03}, "band_edges_from_the_vacuum_eV": {"r²SCAN+rVV10": {"highest_filled": -10.25, "lowest_empty": -5.76}, "HSE06-D3(BJ)": {"highest_filled": -11.43, "lowest_empty": -5.4}}, "dipole_e_Å": 0.0, "positions_Å": "Ga46 4.77 7.76 15.10; F128 5.06 7.21 13.24; F141 6.63 7.32 15.37; F149 4.32 5.91 15.44; F168 5.35 9.52 14.47; F171 2.97 8.10 14.45; F182 4.41 8.32 16.70"}, {"state": "the surface with 1 NMe₂ on its Ga atom and 1 F fewer", "formula": "Ga₄₈C₂H₆NF₁₄₃", "other_starts_relaxed_by_dft_lie_higher_by_eV": [0.19, 0.33, 0.34], "bonded_neighbours_Å": {"Ga46": "F170 1.91, F148 1.93, F167 1.97, F128 1.98, F181 2.02, N192 2.04"}, "bonds_that_tie_it_to_the_surface_Å": {"Ga46": [1.91, 1.93, 1.97, 1.98, 2.02]}, "ligands'_bonds_to_metal_atoms_Å": ["NMe₂: N192–Ga44 2.10, N192–Ga46 2.04"], "rise_from_its_starting_place_Å": -0.03, "bader_charges_e": {"Ga46": 2.08, "N192": -1.2, "sum over the ligands": -0.34}, "gap_eV": {"r²SCAN+rVV10": 3.5, "HSE06-D3(BJ)": 4.54}, "band_edges_from_the_vacuum_eV": {"r²SCAN+rVV10": {"highest_filled": -8.54, "lowest_empty": -5.03}, "HSE06-D3(BJ)": {"highest_filled": -9.2, "lowest_empty": -4.66}}, "dipole_e_Å": 0.88, "positions_Å": "Ga44 1.46 7.82 14.94; Ga46 4.48 7.72 15.07; F128 5.10 7.24 13.24; F148 4.46 5.80 15.34; F167 5.19 9.55 15.05; F170 3.05 8.39 13.99; F181 6.44 7.44 15.45; N192 2.95 7.71 16.41; C193 2.96 8.89 17.33; C194 2.84 6.54 17.32; H195 3.12 9.81 16.79; H196 3.76 8.76 18.06; H197 2.01 8.95 17.86; H198 2.72 5.61 16.78; H199 1.97 6.67 17.96; H200 3.73 6.47 17.95"}, {"state": "HNMe₂", "formula": "C₂H₇N", "bonded_neighbours_Å": {"H1": "N2 1.01"}, "bader_charges_e": {"H1": 0.34, "N2": -1.03}}, {"state": "HF", "formula": "HF", "bonded_neighbours_Å": {"H1": "F2 0.92"}, "bader_charges_e": {"H1": 0.72, "F2": -0.72}}, {"state": "the surface without its Ga atom and 3 F", "formula": "Ga₄₇F₁₄₁", "other_starts_relaxed_by_dft_lie_higher_by_eV": [0.04, 0.28, 0.29, 0.38], "bonded_neighbours_Å": {"F178": "Ga34 1.86, Ga44 2.02", "F165": "Ga42 1.74", "F140": "Ga31 1.74", "F127": "Ga25 1.88, Ga34 1.93", "Ga34": "F147 1.80, F148 1.85, F178 1.86, F127 1.93, F170 1.94", "Ga44": "F168 1.84, F95 1.85, F171 1.87, F169 1.95, F178 2.02, F179 2.05", "Ga35": "F177 1.73, F162 1.84, F142 1.87, F149 1.89, F143 1.94"}, "gap_eV": {"r²SCAN+rVV10": 4.25, "HSE06-D3(BJ)": 5.78}, "dipole_e_Å": 0.52, "positions_Å": "Ga34 4.30 5.63 14.39; Ga35 4.36 0.48 15.04; Ga44 1.24 7.34 14.86; F127 5.02 6.93 13.16; F140 6.70 7.30 15.70; F165 5.46 9.54 14.65; F178 3.23 7.01 15.01"}, {"state": "GaF₂(NMe₂)", "formula": "GaC₂H₆NF₂", "bonded_neighbours_Å": {"Ga1": "F2 1.73, F3 1.73, N4 1.78"}, "bader_charges_e": {"Ga1": 1.89, "F2": -0.72, "F3": -0.72, "N4": -1.28}, "homo_lumo_gap_eV": {"r²SCAN+rVV10": 4.11, "HSE06-D3(BJ)": 5.01}, "positions_Å": "Ga1 7.44 7.96 8.93; F2 6.15 8.04 7.78; F3 6.94 7.86 10.59; N4 9.15 7.97 8.45; C5 10.23 7.91 9.41; C6 9.57 8.06 7.07; H7 9.84 7.84 10.43; H8 10.86 8.80 9.35; H9 10.86 7.03 9.23; H10 8.70 8.11 6.40; H11 10.17 7.19 6.78; H12 10.17 8.96 6.90"}, {"state": "GaF₃", "formula": "GaF₃", "bonded_neighbours_Å": {"Ga1": "F4 1.72, F2 1.72, F3 1.72"}, "bader_charges_e": {"Ga1": 2.07, "F4": -0.69}}, {"state": "the surface without its Ga atom and 3 F, with its other metal atoms free to change sites", "formula": "Ga₄₇F₁₄₁", "other_starts_relaxed_by_dft_lie_higher_by_eV": [0.09, 0.1, 0.11, 0.23], "bonded_neighbours_Å": {"F168": "Ga31 1.72", "Ga31": "F168 1.72, F139 1.84, F138 1.90, F165 1.91, F127 2.01", "F165": "Ga42 1.85, Ga31 1.91", "F127": "Ga25 1.86, Ga31 2.01", "Ga34": "F140 1.72, F149 1.84, F147 1.87, F146 1.92, F171 1.93", "Ga36": "F177 1.76, F146 1.85, F89 1.87, F101 1.88, F104 1.91", "Ga44": "F95 1.85, F170 1.86, F169 1.89, F172 1.95, F97 1.98, F96 1.99", "Ga15": "F174 1.71, F179 1.89, F137 1.90, F99 1.91, F95 1.92"}, "gap_eV": {"r²SCAN+rVV10": 4.44, "HSE06-D3(BJ)": 5.98}, "dipole_e_Å": 0.3}, {"state": "(GaF₂(NMe₂))₂", "formula": "Ga₂C₄H₁₂N₂F₄", "bonded_neighbours_Å": {"Ga1": "F3 1.75, F2 1.75, N4 1.98, N16 1.98", "Ga13": "F14 1.75, F15 1.75, N16 1.98, N4 1.98"}, "bader_charges_e": {"Ga1": 1.92, "Ga13": 1.92, "F15": -0.74, "N16": -1.26}}, {"state": "Ga(NMe₂)₃", "formula": "GaC₆H₁₈N₃", "bonded_neighbours_Å": {"Ga1": "N11 1.81, N20 1.81, N2 1.81"}, "bader_charges_e": {"Ga1": 1.65, "N20": -1.27}}, {"state": "GaF(NMe₂)₂", "formula": "GaC₄H₁₂N₂F", "bonded_neighbours_Å": {"Ga1": "F2 1.76, N3 1.79, N12 1.79"}, "bader_charges_e": {"Ga1": 1.75, "F2": -0.75, "N12": -1.28}}]}, "run_times": ["r²SCAN+rVV10 relaxation in our DFT code, with the learned potential PET-MAD choosing the steps, 15 runs (188 to 200 atoms): 59 to 524 s each on 16 vCPUs (AMD EPYC, Intel Xeon).", "r²SCAN+rVV10 single point in our DFT code, with a search for lower electronic states, 15 runs (188 to 200 atoms): 106 to 351 s each on 16 vCPUs (AMD EPYC, Intel Xeon).", "search for low forms with the learned potential PET-MAD and D3(BJ), 6 runs (188 to 200 atoms): 2,252 to 7,523 s each on 16 vCPUs (AMD EPYC, Intel Xeon).", "rev-vdW-DF2 single point in our DFT code, with a search for lower electronic states, 4 runs (188 to 200 atoms): 71 to 188 s each on 16 vCPUs (AMD EPYC, Intel Xeon, Intel Xeon 6975P-C).", "RPBE single point in our DFT code, with a search for lower electronic states, 4 runs (188 to 200 atoms): 50 to 232 s each on 16 vCPUs (AMD EPYC, Intel Xeon).", "HSE06-D3(BJ) single point in our DFT code, with a search for lower electronic states (192 atoms): 21 s on one H200.", "ωB97M-V single point in our DFT code, with a search for lower electronic states (192 atoms): 58 s on one H200.", "HSE06-D3(BJ) single point in our DFT code, with a search for lower electronic states (200 atoms): 24 s on one H100.", "ωB97M-V single point in our DFT code, with a search for lower electronic states, 3 runs (188 to 200 atoms): 56 to 79 s each on one H100.", "search for a molecule's low forms with the learned potential OrbMol-v2, 7 runs (2 to 28 atoms): 16 to 105 s each on 8 vCPUs (AMD EPYC, Intel Xeon).", "r²SCAN+rVV10 relaxation of a molecule in our DFT code, with the learned potential OrbMol-v2 choosing the steps, 7 runs (2 to 28 atoms): 12 to 44 s each on 16 vCPUs (AMD EPYC).", "r²SCAN+rVV10 single point of a molecule in our DFT code, with a search for lower electronic states, 4 runs (2 to 12 atoms): 29 to 94 s each on 8 vCPUs (AMD EPYC, AMD EPYC 9755).", "rev-vdW-DF2 single point of a molecule in our DFT code, with a search for lower electronic states, 4 runs (2 to 12 atoms): 18 to 65 s each on 8 vCPUs (AMD EPYC, AMD EPYC 9755).", "RPBE single point of a molecule in our DFT code, with a search for lower electronic states, 4 runs (2 to 12 atoms): 9 to 40 s each on 8 vCPUs (AMD EPYC, AMD EPYC 9755).", "HSE06-D3(BJ) single point of a molecule in our DFT code, with a search for lower electronic states, 3 runs (2 to 10 atoms): 19 to 29 s each on 8 vCPUs (AMD EPYC).", "ωB97M-V single point of a molecule in our DFT code, with a search for lower electronic states, 3 runs (2 to 10 atoms): 61 to 83 s each on 8 vCPUs (AMD EPYC).", "HSE06-D3(BJ) single point in our DFT code, with a search for lower electronic states, 2 runs (188 atoms): 686 to 738 s each on 16 vCPUs (AMD EPYC, Intel Xeon).", "a run of our DFT code that needed more memory, 2 runs (188 atoms): 745 to 1,726 s each on 16 vCPUs (Intel Xeon).", "HSE06-D3(BJ) single point of a molecule in our DFT code, with a search for lower electronic states, 2 runs (12 to 24 atoms): 33 to 53 s each on 16 vCPUs (AMD EPYC).", "ωB97M-V single point of a molecule in our DFT code, with a search for lower electronic states, 2 runs (12 to 24 atoms): 136 to 242 s each on 16 vCPUs (AMD EPYC, Intel Xeon).", "r²SCAN+rVV10 single point of a molecule in our DFT code, with a search for lower electronic states, 3 runs (20 to 28 atoms): 36 to 46 s each on 16 vCPUs (AMD EPYC).", "rev-vdW-DF2 single point of a molecule in our DFT code, with a search for lower electronic states, 3 runs (20 to 28 atoms): 24 to 33 s each on 16 vCPUs (AMD EPYC).", "RPBE single point of a molecule in our DFT code, with a search for lower electronic states, 3 runs (20 to 28 atoms): 15 to 23 s each on 16 vCPUs (AMD EPYC).", "HSE06-D3(BJ) single point of a molecule in our DFT code, with a search for lower electronic states, 2 runs (20 to 28 atoms): 13 to 15 s each on one H200.", "ωB97M-V single point of a molecule in our DFT code, with a search for lower electronic states, 2 runs (20 to 28 atoms): 17 to 29 s each on one H200.", "r²SCAN+rVV10 single point of the bulk crystal in our DFT code, with a search for lower electronic states (8 atoms): 5 s on 16 vCPUs (AMD EPYC).", "rev-vdW-DF2 single point of the bulk crystal in our DFT code, with a search for lower electronic states (8 atoms): 5 s on 16 vCPUs (AMD EPYC).", "RPBE single point of the bulk crystal in our DFT code, with a search for lower electronic states (8 atoms): 4 s on 16 vCPUs (AMD EPYC).", "HSE06-D3(BJ) single point of the bulk crystal in our DFT code, with a search for lower electronic states (8 atoms): 56 s on 16 vCPUs (AMD EPYC).", "ωB97M-V single point of the bulk crystal in our DFT code, with a search for lower electronic states (8 atoms): 18 s on one H200."]}